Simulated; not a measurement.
{"formula": "LaCuTeS", "space_group": "P2_1/c", "property": "point defect", "of": {"defect": "interstitial H"}, "method": {"name": "HSE06 supercell at one k-point, with the atoms held where r²SCAN left them after a search in PBEsol, and corrected for its size", "program": "VASP 6.6.1, with our DFT code for the band gap and the permittivities, and pydefect 0.10.1 for the correction", "known_error": "Hydrogen's levels were 0.09 eV from measured ones on average in eight semiconductors."}, "notes": ["Charges from +1 to −1 were calculated, in a supercell of 48 atoms whose images lie 10.2 Å apart. There, at one mean-value k-point, away from Γ, VASP relaxed twelve defect structures with PBEsol, and then, with r²SCAN, the best at each charge that the defect held. A relaxation stops, often at its first step in the second functional, once it is predicted to gain under 4 meV more in the first or 8 meV in the second, and that gain is counted. One that runs out of steps may have up to 50 meV left. The size correction (after Kumagai and Oba) uses a static permittivity of 20 to 26 by axis.", "Only its likeliest places were calculated, so a lower one may have been missed. Only the nearest neighbours are listed, so longer bonds may be left out.", "The remaining notes are on the crystal's structure and ground state.", "r²SCAN puts Cu's and Ag's filled d levels too high, so such a compound's gap is typically 0.6 to 1.1 eV too narrow, and can close.", "With spin–orbit coupling a gap in r²SCAN is usually too narrow, so it needn't be nearer the real one than the gap without."], "caution": "Some of these results are doubtful; see the notes after them.", "values": {"host_band_gap_eV": 1.07, "stable_charges": [1, -1], "further_charges_may_be_stable": true, "transition_levels": [{"charges": "+1/-1", "above_valence_band_eV": 0.54, "below_conduction_band_eV": 0.53}]}, "structure": {"cell": {"a": 6.514, "b": 7.792, "c": 7.512, "beta": 94.69}, "sites": [["La", "4e", 0.1428, 0.0292, 0.2765], ["Cu", "4e", 0.4289, 0.6541, 0.4564], ["Te", "4e", 0.3805, 0.1088, 0.7228], ["S", "4e", 0.0948, 0.7277, 0.4999]], "relaxed_in": "r²SCAN", "starting_structure": "a measured one from the Crystallography Open Database"}, "ground_state": {"method": "r²SCAN", "program": "our DFT code", "energy_above_hull_meV_per_atom": 0, "magnetic_order": "none"}, "notes_on_the_results": {"notes": ["VASP then ran HSE06 on three of the defect's structures and on the perfect cell, with the atoms held. Those are the states that were stable in r²SCAN or might become so, and the hybrid hasn't tested any other charge. The valence-band top is the perfect cell's highest level, moved by r²SCAN's step from its k-point to the true top, and the gap of 1.1 eV is HSE06's by our DFT code. These values leave out spin–orbit coupling, which narrows the ground state's gap by 0.14 eV.", "As the Fermi level rises through the gap, the defect's charge goes from +1 to −1. (+1/−1) lies 0.54 eV above the valence-band top and 0.53 eV below the conduction-band bottom. It takes more than one electron at once, but there the charge 0 lies 0.05 eV higher, so near that a negative U isn't shown.", "Counting from the valence-band top, the study from r²SCAN's energies, in the same gap, has (+1/0) at 0.38 eV; (0/−1) at 0.62 eV.", "At a charge of +1, it has 1 S at 1.44 Å. At a charge of −1, it has 2 Cu at 1.63 to 1.67 Å and 1 La at 2.28 Å.", "Much of the conduction-band bottom lies on La, whose 4f levels r²SCAN misplaces, so the defect's levels are less sure than usual."]}, "run_times": {"this_property": ["Our DFT code, r²SCAN single point (16 atoms, 24 k-points): 17 s on 4 vCPUs (AMD EPYC).", "Our DFT code, HSE06 single point, 2 runs (16 atoms, 48 k-points): 2.9 min each on 32 vCPUs (AMD EPYC).", "Our DFT code, r²SCAN single point with band energies (16 atoms, 54 k-points, bands at 4 k-points): 23 s on 4 vCPUs (AMD EPYC).", "Our DFT code, r²SCAN DFPT Γ-point phonons, permittivity and Born charges with their ground state (16 atoms, 112 k-points, further k-points of its own for the field's response): 10 min on 16 vCPUs (AMD EPYC).", "pydefect, finite-size charge corrections, 14 runs: 2 to 3 s each on 4 vCPUs, summing to 36 s.", "Its runs, timed or not, include those on the perfect crystal, and the semilocal search for the defect's structures."]}}